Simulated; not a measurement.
{"formula": "Tl3BS3", "space_group": "P2_1/m", "property": "point defect", "of": {"defect": "interstitial S"}, "method": {"name": "r²SCAN supercell at one k-point, searched from several starting structures in PBEsol, corrected for its size, and set against HSE06's band edges", "program": "VASP 6.6.1, with our DFT code for the band edges and the permittivity, and pydefect 0.10.1 for the correction"}, "notes": ["Charges from +2 to −2 were calculated, in a supercell of 56 atoms whose images lie 11.9 Å apart. There, at one mean-value k-point, away from Γ, VASP relaxed 16 defect structures with PBEsol, and then, with r²SCAN, the best at each charge that the defect held. A relaxation stops, often at its first step in the second functional, once it is predicted to gain under 4 meV more in the first or 8 meV in the second, and that gain is counted. One that runs out of steps may have up to 50 meV left. The size correction (after Kumagai and Oba) uses a static permittivity of 22 to 26 by axis.", "Each charge's spin was chosen at a k-point that splits degenerate levels, and in PBEsol unless another came close there, so a higher one may be the true one. Only its likeliest places were calculated, so a lower one may have been missed. Only the nearest neighbours are listed, so longer bonds may be left out.", "The remaining notes are on the crystal's structure and ground state.", "The gap in r²SCAN is typically 20 to 30% too narrow, by our tests.", "With spin–orbit coupling a gap in r²SCAN is usually too narrow, so it needn't be nearer the real one than the gap without."], "caution": "Some of these results are doubtful; see the notes after them.", "structure": {"cell": {"a": 5.581, "b": 9.807, "c": 6.716, "beta": 97.71}, "sites": [["Tl", "2e", 0.1675, 0.25, 0.0168], ["Tl", "4f", 0.2772, 0.5517, 0.6728], ["B", "2e", 0.6102, 0.25, 0.7393], ["S", "2e", 0.3252, 0.25, 0.5713], ["S", "4f", 0.2497, 0.5881, 0.178]], "relaxed_in": "r²SCAN", "starting_structure": "a measured one from the Crystallography Open Database"}, "values": {"host_band_gap_eV": 1.76, "stable_charges": [0, -2], "further_charges_may_be_stable": true, "transition_levels": [{"charges": "0/-2", "above_valence_band_eV": 1.09, "below_conduction_band_eV": 0.66}], "formation_energy_with_fermi_level_at_valence_band_top_eV": {"0": 0.52, "-1": 2.18, "-2": 2.71}, "formation_energy_with_fermi_level_in_mid_gap_eV": 0.52, "growth_for_these_energies": {"favours_the_defect": "most", "chemical_potentials_from_elements_at_0_K_eV": {"S": -0.01}, "in_equilibrium_with": ["solid Tl₂S₅ from the Materials Project", "solid Tl₂B₂S₇ (structure by analogy)"]}, "opposite_growth": {"chemical_potentials_from_elements_at_0_K_eV": {"S": -0.94}, "in_equilibrium_with": ["solid Tl₂S from the Materials Project", "solid Tl₄B₉S₉ (structure by analogy)"], "adds_to_formation_energy_eV": 0.92}}, "ground_state": {"method": "r²SCAN", "program": "our DFT code", "energy_above_hull_meV_per_atom": 0, "magnetic_order": "none"}, "notes_on_the_results": {"notes": ["Aligned by the mean electrostatic potential, HSE06's valence-band top lies 0.18 eV below r²SCAN's, and its conduction-band bottom 0.07 eV above r²SCAN's, whose gap is 1.52 eV with the supercell's settings. These values leave out spin–orbit coupling, which narrows the ground state's gap by 0.13 eV. Unless it is said below, a deep level stays put while those edges move, so its depth changes by that edge's shift.", "The level (0/−2) takes more than one electron at once (negative U), and there the charge −1 lies 0.57 eV higher.", "At a charge of −2, it has 1 B at 1.93 Å and 1 Tl at 2.69 Å, and one Tl atom has moved 1.4 Å away from it. At a charge of 0, it has 1 S at 2.08 Å. At a charge of +2, it has 1 S at 2.07 Å, and 2 S atoms have moved 0.9 to 1.0 Å off their sites.", "From its element at 0 K, whatever else that would form, it costs 0.01 eV less.", "The following capture's numbers are only for information, and aren't settled, since the energy of one of its two charges isn't. At a charge of +2 the defect can capture an electron from the conduction-band bottom, which frees 1.41 eV. The atoms then move, by 16.7 amu^½ Å in mass-weighted distance, and give 0.96 eV to phonons, so the emission peaks at 0.45 eV. Of that relaxation, 0.15 eV is the correction for the cell's size, mostly for the ions' polarisation beyond it. The motion and its forces are only those within the cell. By the forces that set off that motion, the phonons' mean energy is 23 meV, and so the Huang–Rhys factor is 42. That makes the band 0.35 eV wide at half its height in the cold, and 0.54 eV at 300 K. The two states' parabolas cross 0.05 eV up, which is the classical barrier to capture without light. Any error in HSE06's gap passes into these energies. This capture is at the level (+2/+1), 0.34 eV above the valence-band top and 1.41 eV below the conduction-band bottom. That isn't among the levels above, since the state at a charge of +1 misses being stable by 0.25 eV where it comes nearest. In that state, with one unpaired electron and 33% of the atoms' spin on two S, it has 1 S at 2.02 Å.", "At a charge of −2 at least one starting structure didn't settle, or rearranged the whole cell, and is left out.", "At a charge of +2, but for the move of the valence-band top to HSE06's, holes are bound hardly more deeply than in the perfect crystal, if at all, and may lie on the host. So that charge isn't counted. Whether a charge more positive than 0 is stable isn't known, since that turns on an energy that this method can't give.", "These numbers aren't settled, and are only for information. With the Fermi level at the valence-band top, the formation energy came out at 0.32 eV at a charge of +2 and 0.67 eV at +1. Counted from the valence-band top, the runs put the level (+2/0) at 0.10 eV.", "With the Fermi level less than 0.40 eV below the conduction-band bottom its energy is below zero, so it would form until it had pushed the Fermi level back."], "on_the_method": {"known_error": "This sort of defect wasn't checked systematically, but donors' levels deeper than 0.1 eV were 0.4 eV from measured ones on average, and anion vacancies' 0.6 eV; formation energies were 0.5 eV off for Schottky and Frenkel pairs, nearly all in halides, and a like calculation of neutral oxygen vacancies was 0.8 eV off."}}, "run_times": {"this_property": ["Our DFT code, r²SCAN single point (14 atoms, 36 k-points): 4 s on 4 vCPUs (AMD EPYC).", "Our DFT code, r²SCAN single point (14 atoms, 120 k-points): 9 s on 16 vCPUs (Intel Xeon).", "Our DFT code, HSE06 single point with band energies (14 atoms, 32 k-points, bands at 6 k-points): 3.9 min on 16 vCPUs (Intel Xeon).", "Our DFT code, r²SCAN single point with band energies (14 atoms, 72 k-points, bands at 4 k-points): 10 s on 4 vCPUs (AMD EPYC).", "Our DFT code, r²SCAN DFPT Γ-point phonons, permittivity and Born charges with their ground state (14 atoms, 40 k-points, further k-points of its own for the field's response): 85 s on 16 vCPUs (AMD EPYC).", "Our DFT code, r²SCAN DFPT Γ-point phonons with their ground state (14 atoms, 168 k-points): 70 s on 16 vCPUs (AMD EPYC).", "pydefect, finite-size charge corrections, 17 runs: 1 to 3 s each on 4 vCPUs (AMD EPYC), summing to 42 s.", "Its runs, timed or not, include those on the perfect crystal, and any on an element, but not those behind its hull of competing phases."]}}